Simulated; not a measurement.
{"formula": "Zn4Se3S", "space_group": "P-43m", "property": "barrier to an ion's migration", "of": {"ion": "Zn", "charge": 2, "mechanism": "interstitial", "path": "the easiest"}, "method": {"name": "r²SCAN in a supercell, on paths from nudged elastic bands in the learned potential PET-MAD", "program": "The DFT code, with UPET 0.3.1 and ASE 3.30 for the paths", "known_error": "For insulators' own interstitials we have compared only four barriers with measurements, and plain r²SCAN was 0.2 to 0.4 eV too low for F in three fluorites, and 0.06 for Ag in AgBr."}, "notes": ["The barrier is the least energy, above the lowest form of one isolated interstitial, at which the hops that were found join into an endless path. The energy to make the interstitial, its binding to other defects, and zero-point motion are left out.", "The supercell has 64 atoms and repeats every 11.2 Å, with the crystal's lattice held. The interstitial is made by adding Zn²⁺, against a uniform background charge, so no polaron goes with it.", "The potential's own values and the hops' lengths come from structures that the learned potential PET-MAD relaxed and DFT didn't. The potential was trained on r²SCAN, and has no notion of charge.", "Within one search, any second potential only recalculates the energies, with no atom moved, and its figures aren't given here.", "The search follows a limited number of forms and hops, and can miss a lower path.", "Fixed settings of the search for hops, unless a run says otherwise: BFGS relaxes the defect's forms to 0.015 eV/Å or for 150 steps, whichever comes first. A band starts with 5 to 9 images between its ends, and has springs of 1 eV/Å² and the improved tangent. FIRE moves it to 0.3 eV/Å or for 25 steps, and then, with its top image climbing and looser limits for the others, to 0.04 eV/Å or for 80 steps. A band that passes a resting place is split there. A top image that hasn't settled is then moved on its own, by BFGS. A hop is given up if its ends relax to other places, if over 0.12 eV/Å is left on its top image, or if an atom jumps over 2.2 Å between images. In a larger cell BFGS relaxes each form and saddle to 0.01 eV/Å or for 110 steps, with a saddle kept from moving along its band. Any band still running 120 minutes into the search is stopped, and so is any relaxation at 180 minutes.", "Fixed settings of DFT's correction of a hop: it takes up to 10 quasi-Newton steps, which start from the potential's force constants and move no atom over 0.2 Å. They end once the next is predicted to change the energy by under 0.02 eV, or 0.06 after the last that is allowed, and that change is added. A saddle whose first forces reach 0.15 eV/Å (rms) is also tested by a step off it, if any step is left.", "The remaining notes are on the crystal's structure and ground state.", "The gap in r²SCAN is typically 20 to 30% too narrow, by our tests."], "caution": "Some of these results are doubtful; see the notes after them.", "structure": {"cell": {"a": 5.597}, "sites": [["Zn", "4e", 0.2436, 0.2436, 0.2436], ["Se", "3c", 0, 0.5, 0.5], ["S", "1a", 0, 0, 0]], "relaxed_in": "r²SCAN", "starting_structure": "an ordered model of a disordered alloy, made by putting other elements into a structure from the Materials Project or the Crystallography Open Database and relaxing it with the learned potential PET-OMat"}, "values": {"barrier_eV": 0.68, "path_crosses_the_crystal": "in all three directions", "hops_calculated_in_DFT": [{"between": "form A and form C", "length_Å": 2.4, "direction": "along ⟨111⟩", "saddle_above_the_lowest_form_eV": 0.68}, {"between": "form B and form C", "atoms_move_by_Å": [2.47, 2.38], "saddle_above_the_lowest_form_eV": 0.71}], "energy_above_the_lowest_form_eV": {"form A": 0.0, "form B": 0.21, "form C": 0.68}, "neighbours_of_the_moving_ion": {"at_the_limiting_saddle": "1 S at 2.43 Å and 4 Se at 2.58 to 2.97 Å", "nearest_other_atom_there": "Zn at 2.58 Å", "nearest_S_there_had_they_not_moved": "2.50 Å"}, "by_the_learned_potential_alone": {"barrier_without_size_correction_eV": null, "energies_along_the_limiting_hop_without_size_correction_eV": [0.0, 0.15, 0.4, 0.57, 0.62, 0.56, 0.5], "limiting_hop_bows_by_Å": 0.0}}, "ground_state": {"method": "r²SCAN", "program": "dft", "energy_above_hull_meV_per_atom": 7, "magnetic_order": "none"}, "notes_on_the_results": {"notes": ["As the potential relaxes it in this supercell, without DFT, the interstitial can rest in several forms. Form A is at (0.25, 0.25, 0.75), with 1 S at 2.38 Å and 3 Se at 2.45 Å. Form B, which is 0.21 eV higher, is at (0.50, 0.50, 0.50), with 6 Se at 2.79 Å and 4 Zn at 2.66 Å. Form C, which is 0.50 eV higher, is at (0.00, 0.00, 0.50), with 2 S at 2.77 to 2.86 Å, 4 Se at 2.81 Å and 4 Zn at 2.57 Å.", "For the interstitial, DFT's energy is that of a structure which the potential relaxed and DFT didn't, since DFT's forces on it were already small.", "The barrier isn't corrected for the strain between the defect and its periodic copies, which is often worth 0.1 eV. The potential's correction, from a cell of 256 atoms (19.4 Å), wasn't applied, since its energies, on structures that it relaxed and DFT didn't, shift there against each other by up to 0.23 eV, which is more than strain would explain, so the cell's size may matter more than usual.", "On the potential's interstitial and saddle, r²SCAN found forces of 0.11 eV/Å (rms). Relaxing the saddle in r²SCAN moved atoms by up to 0.40 Å. That took 2 steps for the saddle.", "The potential's own barrier has no value, since the interstitial's forms shift against each other by 0.23 eV between supercells of 64 and 256 atoms. Taken as they stand, its energies give 0.62 eV in this supercell."]}, "run_times": {"this_property": ["The learned potential PET-MAD, relaxations and nudged elastic bands for an interstitial's hops (65 atoms, at least 4 paths, minima and saddles relaxed again with 257 atoms): 2.2 min on 16 vCPUs (AMD EPYC).", "The learned potential PET-MAD, finite-difference Hessian to precondition DFT's steps, 5 runs (65 atoms): 43 to 54 s each on 4 vCPUs (AMD EPYC), summing to 4.2 min.", "r²SCAN single point, 11 runs (65 atoms, 1 k-point, charged cell): 22 to 31 s each on 4 vCPUs (AMD EPYC), summing to 5.1 min.", "Together these used 72 vCPU-minutes."]}}